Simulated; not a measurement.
{"film": "amorphous In–Zn oxide (In:Zn = 5:1)", "defect": "one H in an oxygen vacancy", "method": "Plane-wave PAW DFT in VASP 6.6.1, with the potentials In_d, Ga_d_GW, Zn, O and H, at 450 eV, in a periodic amorphous cell of about 72 metal atoms, made self-consistent at the one k-point (¼, ¼, ¼). Each run begins with a rough one in PBEsol, which in a charged cell gives a BRMIX warning, as it starts from neutral atoms. Every run is a single point at a structure that r²SCAN relaxed in our DFT code, in a cell that a learned potential had quenched. A defect's structure is a minimum from a search about one site. It needn't be the lowest there, nor its charge the stable one. The cell has one defect for about 100 O, and a uniform background cancels any charge. Its O are matched to the perfect film's by the least movement, which also names any vacant site, and a distance from the defect is from the nearest of that site and its H. r²SCAN and LAK are meta-GGAs, and HSE06 is a screened hybrid. A shift is a core electron's binding energy, as XPS sees it, less its element's mean in the perfect cell. An initial-state shift has no hole, and is that of the depth of r²SCAN's 1s level, for the metals too. A shift with the hole comes from the cost in total energy of taking an electron from one atom's O 1s, In 3d, Ga 2p or Zn 2p shell and out of the cell, while the valence electrons relax, without spin, and the atoms and the other core electrons are held. That cost less the 1s level's depth is set against its mean over eight O, or two atoms of that metal, drawn at random from the perfect cell, and the difference is added to the initial-state shift. A defect's cell is aligned with the perfect one on the levels of the half of the atoms that lie furthest from the defect. The atoms described are any hydroxyl's O, the nearest metal to any H on metal and, where electrons are trapped, the nearby metal or pair of metals whose spheres gain most s electrons in r²SCAN. Beside an H, those must also match the metals that hold the electrons in our DFT code. If that leaves no O or no metal, the most changed one is added, which is that within 4 Å whose 1s level the defect moves most, up or down. In, Ga and Zn count as bonded to O within 2.65, 2.35 and 2.5 Å, and to H within 2.45, 2.2 and 2.25, and H to O within 1.3.", "film's_making": "The film is modelled by 7 cubic, periodic and stoichiometric cells of 174 atoms, with no surface and no hydrogen of their own. A learned potential cooled each from a melt, at 30 K/ps from 1,900 to 700 K, at no pressure. Most compositions were cooled more slowly, but those like this one then tend to crystallise. 1 more of this film's cells was dropped for beginning to crystallise. r²SCAN relaxed the cells to zero pressure, though a cube keeps a shear stress of about 1 GPa, and aged them: it put a vacancy (neutral, and +2) or a proton at each O, or a hydride beside each metal atom, relaxed, undid that and relaxed again, and kept any form that was over 0.04 eV lower with no O–O or metal–metal bond. A wider search can still find lower ones. A sputtered or ALD film isn't made so, and its structure may differ.", "known_errors": "An initial-state shift can have the wrong sign beside a defect: in our first 450 or so defects, r²SCAN's hole added 0.4 to 1.0 eV at a hydroxyl, and took 0.3 to 1.0 eV from a metal with trapped electrons, 0.2 ± 0.1 from a hydride's metal and 0.1 ± 0.2 from an O beside a vacancy. Beside a charged defect that was alone, with no free carriers, the shifts would be roughly 0.2 eV higher for each positive charge and lower for each negative one, which can be 100% of them, and that isn't added. The few drawn atoms leave the zero of the shifts with a hole unsure by about 0.04 eV, or 8% of a shift of 0.5 eV. In five defects' cells, a cutoff of 600 eV or four k-points moved r²SCAN's shifts by at most 0.01 eV, or 2% of their mean size. Between gases, such shifts were within about 5% of those of PySCF with all electrons, though each metal had only two or three gases. No larger cell was tried, and no second code has repeated a film.", "lab_check": "Against hydroxyls' measured O 1s shifts in eight crystalline hydroxides and oxyhydroxides, r²SCAN's were 14% (0.16 eV) off on average, mostly too small, which passes our bar of 25%. LAK's and HSE06's were 12% off. In amorphous InGaZnO₄, ZnGa₂O₄ and ZnAl₂O₄, seven separations of O 1s from a metal's line, less the same in that metal's own oxide, were 92% (0.23 eV) off in r²SCAN, which misses that bar, though the sources themselves scatter by 0.1 to 0.3 eV. The shifts of metal–metal bonds in GaSe and InSe had the right sign and were 33% too small, but are too few for a test. No shift at a vacancy or a hydride was checked.", "series": "XPS shifts: single H atoms in oxygen vacancies in amorphous In–Zn oxide (In:Zn = 5:1)", "cell": {"name": "cell 1, site 137", "atoms_with_no_defect": "In60 Zn12 O102", "side_Å": 13.3, "film's_density_g/cm³": 6.63}, "charge": "−1", "hydrogen_is": "H on metal", "metals_about_the_vacant_site_in_the_perfect_film": "In3", "atoms_within_4_Å_of_the_defect_or_described_below,_by_their_numbers_in_this_cell,_xyz_in_Å": "the vacant site: 0.95 3.10 1.81; H 173: 0.00 0.00 0.00; In 50: -1.70 -0.03 -0.78; In 40: 0.66 3.02 3.73; In 15: 0.00 1.35 1.46; O 113: 1.86 1.51 0.36; In 27: 3.22 3.19 0.93; O 80: -2.31 -0.84 1.05; O 78: -2.00 1.77 0.42; O 141: 1.76 -2.02 0.41; In 19: 0.03 5.21 0.37; O 100: 1.07 -0.32 2.50; In 21: 0.72 -2.35 -1.36; Zn 64: 0.35 -2.09 1.93; O 156: -1.09 -1.61 -2.14; O 92: 2.21 5.01 0.01; O 165: 0.26 3.67 -1.03; O 145: 1.52 -0.72 -2.49; In 39: 2.55 0.93 -1.59; O 105: -0.98 4.55 3.85; O 85: -1.43 1.06 -2.64; In 35: 2.91 -0.34 1.27; O 152: 1.79 4.63 4.55; O 147: -1.42 1.26 3.09; O 166: 0.81 6.43 2.07; O 158: 3.87 1.47 2.06; O 163: 3.86 4.83 2.11; O 135: 2.11 1.53 4.63; O 124: -0.65 -3.40 0.09; O 102: -1.99 5.08 1.01; In 7: -0.14 -0.34 -3.64; O 164: 3.69 -0.53 -0.67; In 20: -3.26 0.75 2.04; O 111: -3.57 -0.59 -1.63; Zn 70: -2.60 4.58 2.87", "about_this_form": ["This form is a minimum in r²SCAN, but not in HSE06. Relaxing it in HSE06 in our DFT code led to another structure, with a move of 0.8 Å and a formation energy about 0.2 eV lower. All values here, HSE06's included, are at r²SCAN's structure.", "A wider search in r²SCAN has since found a lower form at this site and charge.", "In r²SCAN this form's highest filled level lies over the conduction edge or within 0.3 eV of it, so in a larger cell the band may take its electrons.", "Its H is bonded as at charge +1, and metals nearby trap the two further electrons. Except in Ga-rich films with no In, such forms nearly always lie over their site's form at +1 in HSE06, even with the Fermi level at the conduction edge."], "atoms": [{"line": "O 1s of atom 80", "is": "the most changed O within 4 Å", "neighbours_(and_how_many_O_each_metal_has)": "In at 2.06 Å (6 O), In at 2.09 Å (5 O), In at 2.11 Å (6 O)", "from_the_defect_Å": 2.67, "in_the_perfect_film": "In at 2.13 Å (6 O), In at 2.17 Å (6 O), In at 2.20 Å (6 O)", "moved_from_there_Å": 0.53, "initial-state_shift_in_r²SCAN_eV": -1.02, "of_which_the_change_from_the_perfect_film_eV": -0.7, "shift_with_the_hole_eV": {"r²SCAN": -0.93, "LAK": -0.95, "HSE06": -1.0}}, {"line": "In 3d of atom 50", "is": "the nearest metal to an H on metal", "neighbours": "O at 2.09, 2.13, 2.18, 2.18 and 2.18 Å; H at 1.87 Å; nearest metal In at 3.13 Å", "from_the_defect_Å": 1.87, "in_the_perfect_film": "O at 2.13, 2.14, 2.15, 2.16, 2.19 and 2.24 Å; nearest metal In at 2.98 Å", "moved_from_there_Å": 0.19, "initial-state_shift_in_r²SCAN_eV": -0.59, "of_which_the_change_from_the_perfect_film_eV": -0.12, "shift_with_the_hole_eV": {"r²SCAN": -0.62, "LAK": -0.69, "HSE06": -0.66}}, {"line": "In 3d of atom 40", "is": "a metal with a share of the trapped electrons", "neighbours": "O at 2.13, 2.25, 2.26 and 2.40 Å; nearest metal In at 2.89 Å", "from_the_defect_Å": 1.94, "in_the_perfect_film": "O at 2.13, 2.17, 2.18, 2.22, 2.23 and 2.31 Å; nearest metal Zn at 3.11 Å", "moved_from_there_Å": 0.26, "s_electrons_gained_in_r²SCAN": 0.17, "initial-state_shift_in_r²SCAN_eV": 0.34, "of_which_the_change_from_the_perfect_film_eV": 0.33, "shift_with_the_hole_eV": {"r²SCAN": -0.38, "LAK": -0.41, "HSE06": -0.47}}], "other_atoms_within_4_Å": {"columns": "the atom (and its neighbours), its distance from the defect in Å, its initial-state shift in r²SCAN, and the change in that from the perfect film, in eV", "rows": ["In 15 (4 O and 1 H, was 5 O) 1.99 0.40 0.34", "O 113 (In4, was In3) 2.33 -0.18 0.09", "In 27 (5 O) 2.43 0.35 0.08", "O 78 (In4) 2.70 -0.16 -0.20", "O 141 (In3Zn) 2.71 -0.03 0.04", "In 19 (5 O, was 6 O) 2.71 0.24 0.20", "O 100 (In3Zn) 2.74 0.14 -0.19", "In 21 (5 O) 2.81 -0.02 -0.04", "Zn 64 (5 O) 2.87 -0.07 0.04", "O 156 (In3Zn) 2.89 -0.36 -0.10", "O 92 (In4) 2.91 0.15 0.20", "O 165 (In3) 2.98 -0.34 0.10", "O 145 (In3) 3.01 -0.33 0.02", "In 39 (5 O) 3.15 -0.06 0.03", "O 105 (In2Zn2) 3.16 0.15 -0.06", "O 85 (In4) 3.19 -0.01 -0.10", "In 35 (7 O, was 6 O) 3.19 0.23 -0.15", "O 152 (In3) 3.25 -0.45 0.05", "O 147 (In3, was In4) 3.26 -0.45 -0.46", "O 166 (In4) 3.35 0.22 0.10", "O 158 (In4) 3.35 0.41 -0.23", "O 163 (In3) 3.40 0.15 0.00", "O 135 (In4) 3.42 0.30 -0.15", "O 124 (In4Zn) 3.47 -0.34 0.02", "O 102 (In3Zn) 3.64 0.27 0.07", "In 7 (5 O) 3.66 -0.33 -0.02", "O 164 (In3) 3.79 -0.56 -0.19", "In 20 (6 O) 3.92 -0.33 -0.63", "O 111 (In3Zn) 3.97 0.10 0.20", "Zn 70 (4 O) 3.99 0.30 0.04"]}, "initial-state_shifts_in_r²SCAN_of_the_cell's_101_O": {"mean_change_from_the_perfect_film_of_the_21_within_4_Å_eV": -0.07, "greatest_eV": {"here": 0.68, "at_the_same_sites_in_the_perfect_film": 0.69}, "number_over_+0.8_eV": {"here": 0, "at_the_same_sites_in_the_perfect_film": 0}}, "rough_addition_to_the_shifts_beside_the_defect_if_it_were_alone,_with_no_background_or_free_carriers,_as_a_point_charge_in_the_film's_calculated_static_permittivity_eV": -0.17, "mean_seconds_for_one_hole_on_16_vCPUs,_with_the_last_two_starting_from_r²SCAN's_orbitals": {"the start in PBEsol": 217, "r²SCAN": 343, "LAK": 502, "HSE06": 2212}, "run_times": ["r²SCAN ground state, with core levels and field gradients, in VASP, 2 runs (174 atoms): 589 to 740 s each on 16 vCPUs (AMD EPYC).", "single points with a core hole in r²SCAN, then LAK, then HSE06, in VASP, 3 runs (174 atoms): 2,338 to 3,809 s each on 16 vCPUs (AMD EPYC, Intel Xeon).", "LAK ground state, with core levels and field gradients, in VASP (174 atoms): 655 s on 16 vCPUs (AMD EPYC).", "HSE06 ground state, with core levels and field gradients, in VASP (174 atoms): 3,247 s on 16 vCPUs (AMD EPYC)."]}